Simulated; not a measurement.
{"defect": "a dangling bond on Ga, backed by three As", "passivant": "Cl", "place": "1.1 Å into the In₀.₅Ga₀.₅As from interface 1, the upper (110) face of In₀.₅Ga₀.₅As under Al₂O₃", "stack": "Al₂O₃ on In₀.₅Ga₀.₅As(110)", "series": ["one dangling bond's passivants (at H110, a dangling bond on Ga, backed by three As) in a stack of Al₂O₃ on In₀.₅Ga₀.₅As(110), by the passivant", "Cl on the dangling bonds in a stack of Al₂O₃ on In₀.₅Ga₀.₅As(110)"], "model": "The clean cell has 262 atoms and is 11.8 × 12.5 Å in the plane. It repeats 18 Å of In₀.₅Ga₀.₅As and 12 Å of amorphous Al₂O₃, with no vacuum. The cell is a periodic stack of 18 Å of In₀.₅Ga₀.₅As(110), at its own r²SCAN lattice in the plane, and 12 Å of amorphous Al₂O₃, of about 3.2 g/cm³. The alloy is ordered, with In and Ga in alternate (110) planes, and Ga in the outer ones. The channel's two faces have 8 Ga–O, 4 As–Al, 2 Ga–H and 2 As–H bonds. The film has just enough oxygen to close every shell. The learned potentials NEP89 and PET-MAD melted the film and cooled it over about 110 ps, with restraints that kept the faces' chosen bonds, the layers and a small dipole, and kept it from crystallising. It was chosen from several such quenches for a clean gap and a weak field in the channel, in r²SCAN. r²SCAN made and undid 12 defects in it, to let it settle, and relaxed its atoms and its period. A real interface has many local structures, and this is only one model. Its faces' As was allowed to bond to the film's metal but not to O, which sets a large dipole. Six As and two Ga atoms there are threefold. In HSE06 the film's bands, and probably its defects' levels with them, lie 1.5 eV lower against the channel than on a cation-terminated (001) face, and the barrier for electrons is 1.2 eV in place of 2.8. Measured barriers are nearer the latter.", "method": "Plane-wave PAW DFT in our DFT code, with waves that fade out about a cutoff of 510 eV and end at 561, the one k-point (¼, ¼, ¼) and 0.01 eV of Gaussian smearing. The meta-GGA r²SCAN and the screened hybrid HSE06 each relaxed all the atoms, at a fixed lattice. The learned potential PET-MAD, which knows no charge, relaxed 9 starts of the bare defect and 42 with the passivant, and proposed their forms. Rough neutral single points, and then the relaxed states' orbitals, suggested which charges could be stable with the Fermi level between about -1.6 and 1.3 eV on HSE06's scale below. No charge past ±4 was tried, nor past ±2 in a cell that differs from the clean one only by an O atom or an added H. r²SCAN relaxed the likeliest forms, and any that were built by rule, with the charge +1, 0 or −1 when bare and 0 with the passivant. In each charge that the passivated one held, it also relaxed any new form among the lowest two that another learned potential found from those forms and 32 or more distortions. For the passivated defect that search had two rounds, whose starts and forms are counted together, repeats included. The second had more and other distortions, and handed up to twice as many forms to r²SCAN. HSE06 relaxed the lowest of them, and further starts. Each charge's lowest state was then solved again with a free spin and a search for lower electronic states. A charge counts only if it stays at the defect, and its periodic images are removed by this study's own solution of Komsa and Pasquarello's model for layered dielectrics. The single points are only of the charges that HSE06 holds. So small a cell can't show a shallow level. A layer's band edges are calculated apart, in the same functional on a k-mesh, and lined up by the potential at its inner atoms. They are the bulk material's, and lack a thin layer's confinement, though a monolayer's are those of the lone sheet. A crystal's have r²SCAN's shift from spin–orbit coupling, which nothing else has, and a glass's lie in the tails of its bands. No energy has vibrations or temperature.", "known_errors": "Against 10 measured activation energies of H₂'s reaction with dangling bonds and of the H's loss, with zero-point terms, HSE06 was 0.35 eV off on average (16% of their size). That missed our marks, but beat predicting no change between like cases. The others' mean misses were: HISS 0.36 eV (17%), r²SCAN 0.39 eV (18%). At the Si and Ge of a channel, its barriers counted from H₂ in the gas were on average 0.33 eV too low (21%), and its energies to free an H atom 0.48 eV too high (18%). Some of the measured barriers count from H₂ dissolved in the oxide, which could move that first error by 0.1 eV (6%) either way. Those are all in Si, SiGe, SiC or SiO₂, and no other material's, passivant's or step's energy was checked. r²SCAN's anharmonic X–H stretches were on average 2.6% from 12 measured ones, some of them on free surfaces. That failed our check, as it did no better between like cases than predicting no change. Against 10 measured levels of dangling bonds at Si and SiC under SiO₂, HSE06 was 0.58 eV off on average (28% of the gap). That failed our check, as it did no better between like cases than predicting no change. On Si its +1/0 levels were on average 0.31 eV too low (28%), and its 0/−1 levels 0.13 eV too high (12%). On SiC those of a C adatom over a second-layer C, which may not be the measured centre, were 2.01 eV too high (62%). Against 46 measured levels of main-group defects in bulk crystals, placed in the middle of such stacks' channels, HSE06 gave a value for 43, and was 0.13 eV off on average (7% of the gap). That missed our marks, but beat predicting no change between like cases. Against 24 measured levels of transition metals placed likewise, HSE06 was 0.18 eV off on average (13% of the gap). That passed our check. Against 9 measured levels in insulators, which are less surely assigned, HSE06 gave a value for 7, and was 0.54 eV off on average (8% of the insulator's calculated gap), mostly too low. That missed our marks, but beat predicting no change between like cases. Against 36 measured valence offsets at insulators, HSE06 was 0.73 eV off on average (36% of their size), mostly too low. That missed our marks, but beat predicting no change between like cases. HSE06's isotropic hyperfine couplings were a median of 22% from 9 measured ones. That missed our marks, but beat predicting no change between like cases. This stack's HSE06 barrier for holes from In₀.₅Ga₀.₅As into amorphous Al₂O₃, as a mean over its interfaces, is 1.04 eV (39%) over one laboratory's measurement. This stack's HSE06 barrier for electrons from the valence edge of In₀.₅Ga₀.₅As into amorphous Al₂O₃, as a mean over its interfaces, is 1.63 eV (48%) under the median of 2 laboratories' measurements. A 4×4 k-mesh moved r²SCAN's formation energies of seven defects by up to 0.03 eV (about 1%) in a stack on Si that is 12 Å wide, and a Si vacancy's by 0.18 eV (about 5%) in one of 11 Å. The search for forms had one round unless the method says two, and it can miss a lower one, above all in a glass. After one round, a harder search put some charge over 0.1 eV lower in r²SCAN in 18 of 70 random defects, by 0.55 eV on average (19% of those formation energies) and up to 1.3. After two, a third round did so in 8 of 50 others, by 0.47 eV on average (23% of those formation energies) and up to 1.0. A state with fewer than two unpaired electrons had our DFT code's light search for lower electronic states, and its standard one lowered none of 180 such states. In 139 defects, VASP's r²SCAN levels on the same structures differed by 0.02 eV on average (0.8% of the first layer's HSE06 gap). In 73 cases drawn at random, a wider search from another seed found a passivated form over 0.1 eV lower in r²SCAN for 21, by up to 3.44 eV (74% of its binding energy). In 69 cases, VASP's r²SCAN binding energy on the same structures differed by 0.03 eV on average (0.5%).", "notes": ["The stack was built round an H atom at this site, so a larger passivant may have less room than one that was there as the insulator grew.", "In each charge the search preferred forms in which the passivant stays as a cap on that atom. One with other bonds can be lower.", "In HSE06 the passivant isn't only a cap, as it also bonds to other atoms: in charge 0, Al210. Such a charge's energies aren't those of one bond.", "Bare: At a level outside the gap of In₀.₅Ga₀.₅As, one of the two charges would in time give its carrier to those bands. It stays at the defect here, since this thin cell's gap is wider or its own atoms hold it.", "With the passivant: No other charge was run, as no form had an orbital at the defect that could take one in that range. This cell can't show a shallow level."], "conventions": "Edges, levels and orbitals count from each functional's own valence edge of In₀.₅Ga₀.₅As, where that layer comes nearest to the bare defect. A built-in field makes that edge vary with depth, which moves any energy that changes the charge. A binding energy is what it takes to remove the passivant, and a reaction energy is negative where passivation gives energy off. An energy at an edge or at mid-gap has the Fermi level there in In₀.₅Ga₀.₅As, and each defect in its lowest held charge. Atoms keep their numbers in the clean stack, added ones follow those, and z runs across the layers. Each near atom is at its periodic image nearest the defect, so a bond may cross the cell's edge. An IAO charge is an atom's charge in our DFT code's intrinsic atomic orbitals.", "band_edges_eV": {"HSE06": {"In₀.₅Ga₀.₅As": {"valence": 0.0, "conduction": 0.52}, "amorphous Al₂O₃": {"valence": -4.1, "conduction": 1.34}}, "HISS": {"In₀.₅Ga₀.₅As": {"valence": 0.0, "conduction": 0.84}, "amorphous Al₂O₃": {"valence": -4.69, "conduction": 1.82}}, "TASK": {"In₀.₅Ga₀.₅As": {"valence": 0.0, "conduction": 0.83}, "amorphous Al₂O₃": {"valence": -3.77, "conduction": 2.35}}, "r²SCAN": {"In₀.₅Ga₀.₅As": {"valence": 0.0, "conduction": 0.19}, "amorphous Al₂O₃": {"valence": -3.48, "conduction": 0.9}}, "G₀W₀ from HSE06, in the bulk crystal, on HSE06's scale, with no like correction to the defect's levels": {"known_error": "G₀W₀'s edges aren't shown to be better than the hybrids'. It has no vertex terms or vibrations, its gap of Si is 1.41 eV, or 26% over the 1.12 measured at room temperature, and a start from r²SCAN made seven crystals' gaps 6 to 15% narrower.", "In₀.₅Ga₀.₅As": {"valence": -0.53, "conduction": 0.14}}}, "binding_energy_eV": {"against a free Cl atom": {"with both in charge 0": {"HSE06": 3.65, "HISS": 3.76, "r²SCAN": 3.83}, "at the valence edge": {"HSE06": 2.63, "HISS": 2.58, "r²SCAN": 3.1}, "at mid-gap": {"HSE06": 2.89, "HISS": 3.0, "r²SCAN": 3.2}, "at the conduction edge": {"HSE06": 3.15, "HISS": 3.42, "r²SCAN": 3.3}}}, "reaction_energy_at_mid-gap_eV": {"exchanging atoms with Cl₂ molecules": {"HSE06": -1.59, "HISS": -1.79, "r²SCAN": -1.9}, "from HCl, giving off 1/2 H₂": {"HSE06": -0.61, "HISS": -0.77, "r²SCAN": -0.94}}, "effect on the gap of In₀.₅Ga₀.₅As": {"bare, it has the charge +1 across the gap, as a fixed charge or an ionised donor; with the passivant, it is neutral across the gap": ["HSE06", "HISS", "r²SCAN"]}, "lowest_held_charges_as_the_Fermi_level_rises_through_that_gap": {"bare": {"HSE06": ["+1"], "HISS": ["+1"], "TASK": ["+1"], "r²SCAN": ["+1"]}, "passivated": {"HSE06": ["0"], "HISS": ["0"], "r²SCAN": ["0"]}}, "charge_transition_levels_eV": {"bare": {"+1/0, which are never the lowest together in HSE06": {"HSE06": 1.02, "HISS": 1.18, "TASK": 0.91, "r²SCAN": 0.73}, "+1/−1": {"HSE06": 0.93, "HISS": 1.12, "TASK": 0.87, "r²SCAN": 0.68}, "0/−1, which are never the lowest together in HSE06": {"HSE06": 0.83, "HISS": 1.06, "TASK": 0.84, "r²SCAN": 0.64}}, "passivated": "No deep level was found."}, "agreement_of_the_functionals": {"spread_of_the_binding_energy_at_mid-gap": "0.31 eV, or 11% of HSE06's binding energy", "all_give_the_reaction_with_the_elements_one_sign": true, "all_give_one_effect_on_the_gap": true}, "bare_at_mid-gap_in_HSE06": [{"charge": "+1", "net_spin_moment_mu_B": 0, "atoms": [{"atom": "Ga100", "bonds_angstrom": {"As89": 2.387, "As102": 2.402, "As99": 2.45}, "bond_angles_degrees": [107.7, 118.4, 132.8], "iao_charge": 0.22, "iao_charge_in_the_clean_stack": 0.06}], "largest_move_of_a_host_atom_angstrom": {"within 5 Å": 0.45, "beyond": 0.12}, "included_correction_for_periodic_images_eV": 0.06}], "passivated_in_HSE06": [{"charge": "0", "net_spin_moment_mu_B": 0, "atoms": [{"atom": "Cl263", "bonds_angstrom": {"Ga100": 2.379, "Al210": 2.428}, "bond_angles_degrees": [124.1], "iao_charge": -0.23}, {"atom": "Ga100", "bonds_angstrom": {"Cl263": 2.379, "As89": 2.413, "As102": 2.464, "As99": 2.472}, "bond_angles_degrees": [85.4, 93.7, 102.3, 119.1, 122.2, 128.1], "iao_charge": 0.19, "iao_charge_in_the_clean_stack": 0.06}], "new_bonds_angstrom": {"Ga100–Cl263": 2.38, "Al210–Cl263": 2.43}, "largest_move_of_a_host_atom_angstrom": {"within 5 Å": 0.36, "beyond": 0.1}, "included_correction_for_periodic_images_eV": 0.0, "near_atoms_angstrom": {"Cl263": [0.88, 0.35, 0.71], "Ga100": [-0.88, -0.35, -0.71], "As89": [0.78, -0.35, -2.46], "As99": [-2.28, 1.63, -0.23], "As102": [-2.34, -2.21, 0.0], "Al210": [1.01, -0.17, 3.08], "O244": [-0.68, 0.46, 3.16], "Al153": [-1.75, 1.77, 2.17], "O203": [1.3, -1.84, 2.49], "In94": [2.43, 1.71, -1.84], "O109": [-0.49, 3.12, 1.77], "Ga98": [-1.05, 3.72, -0.1], "Al204": [0.0, -3.0, 2.51], "O217": [2.49, 0.74, 3.05], "As105": [4.01, 1.7, 0.3], "Ga78": [-0.7, -0.46, -4.4], "In88": [-3.87, 1.6, -2.3], "In90": [-3.71, -2.42, -2.18], "Al125": [2.5, 2.32, 3.69]}}], "higher_forms_with_the_passivant": {"charge 0": {"r²SCAN": [{"eV_higher": 0.76, "net_spin_moment_mu_B": 0, "new_bonds_angstrom": {"Ga100–Cl263": 2.4, "Al172–O203": 1.91, "Al210–Cl263": 2.49}, "broken_bonds_angstrom": {"Al163–O203": 3.62}}]}}, "run_times": ["r²SCAN relaxation in our DFT code, 6 runs (261 to 262 atoms): 149 to 240 s each on 16 vCPUs (AMD EPYC).", "search of the defect's forms with the learned potential PET-MAD, 3 runs (261 to 262 atoms): 181 to 346 s each on 16 vCPUs (AMD EPYC).", "r²SCAN single point with a search for lower states in our DFT code, 4 runs (261 to 262 atoms): 116 to 172 s each on 32 vCPUs (AMD EPYC).", "r²SCAN rough single points on the proposed forms in our DFT code, 2 runs (261 to 262 atoms): 105 to 180 s each on 16 vCPUs (AMD EPYC, Intel Xeon).", "r²SCAN relaxation in our DFT code, 3 runs (261 atoms): 246 to 325 s each on 32 vCPUs (AMD EPYC).", "HSE06 relaxation in our DFT code, 4 runs (261 to 262 atoms): 23 to 42 s each on one H200.", "HSE06 single point with a search for lower states in our DFT code, 4 runs (261 to 262 atoms): 55 to 63 s each on one H200.", "HISS single point with a search for lower states in our DFT code, 3 runs (261 atoms): 71 to 110 s each on one H200.", "HISS single point with a search for lower states in our DFT code, 2 runs (262 atoms): 73 to 85 s each on one H100.", "TASK single point with a search for lower states in our DFT code, 4 runs (261 to 262 atoms): 113 to 167 s each on 32 vCPUs (AMD EPYC).", "r²SCAN relaxation in our DFT code, 4 runs (262 atoms): 15 to 17 s each on one H100.", "relaxations with a learned potential, and not DFT, 2 runs (262 atoms): 7 to 11 s each on one shared H100.", "r²SCAN single point with a search for lower states in our DFT code (262 atoms): 16 s on one H100.", "HSE06 relaxation in our DFT code (262 atoms): 25 s on one H100.", "HSE06 single point with a search for lower states in our DFT code (262 atoms): 56 s on one H100."]}